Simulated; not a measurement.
{"formula": "C5H10BrN3O", "space_group": "P-1", "property": "electric field gradients and quadrupole couplings", "method": {"name": "r²SCAN+rVV10", "program": "dft", "known_error": "In our tests on 74 crystals, 83 quadrupole couplings of various elements lay typically 10% from the measured ones, and within 25% four times in five, though small ones can be far off."}, "notes": ["The gradients are for atoms at rest. Vzz is the tensor's principal value of largest size. A coupling is the size of eQVzz/h, for the isotope's tabulated quadrupole moment Q (Stone, IAEA, INDC(NDS)-0833, 2021). A site's number counts its element's sites in the structure's order.", "Our tests had no ²H, and no ¹⁴N in a molecule. Where water or a CH₃, NH₃ or NH₄ group turns, a measured coupling is an average, and can be far smaller.", "The remaining notes are on the crystal's structure and ground state.", "In a crystal of molecules, the gap in r²SCAN+rVV10 was typically 35 to 45% narrower than by G₀W₀ in our tests."], "caution": "Some of these results are doubtful; see the notes after them.", "values": {"sites": {"C1": {"Vzz_1e21_V_per_m2": -0.84, "asymmetry": 0.63}, "C2": {"Vzz_1e21_V_per_m2": -2.92, "asymmetry": 0.51}, "C3": {"Vzz_1e21_V_per_m2": -0.77, "asymmetry": 0.44}, "C4": {"Vzz_1e21_V_per_m2": 4.18, "asymmetry": 0.02}, "C5": {"Vzz_1e21_V_per_m2": -2.99, "asymmetry": 0.53}, "H1": {"Vzz_1e21_V_per_m2": 2.93, "asymmetry": 0.1, "isotope": "2H", "quadrupole_coupling_size_MHz": 0.202, "highest_NQR_line_MHz": 0.157}, "H2": {"Vzz_1e21_V_per_m2": 3.36, "asymmetry": 0.19, "isotope": "2H", "quadrupole_coupling_size_MHz": 0.232, "highest_NQR_line_MHz": 0.185}, "H3": {"Vzz_1e21_V_per_m2": 3.45, "asymmetry": 0.21, "isotope": "2H", "quadrupole_coupling_size_MHz": 0.239, "highest_NQR_line_MHz": 0.191}, "H4": {"Vzz_1e21_V_per_m2": 2.94, "asymmetry": 0.11, "isotope": "2H", "quadrupole_coupling_size_MHz": 0.203, "highest_NQR_line_MHz": 0.158}, "H5": {"Vzz_1e21_V_per_m2": 2.86, "asymmetry": 0.04, "isotope": "2H", "quadrupole_coupling_size_MHz": 0.198, "highest_NQR_line_MHz": 0.15}, "H6": {"Vzz_1e21_V_per_m2": 3.83, "asymmetry": 0.13, "isotope": "2H", "quadrupole_coupling_size_MHz": 0.265, "highest_NQR_line_MHz": 0.207}, "H7": {"Vzz_1e21_V_per_m2": 3.22, "asymmetry": 0.21, "isotope": "2H", "quadrupole_coupling_size_MHz": 0.223, "highest_NQR_line_MHz": 0.178}, "H8": {"Vzz_1e21_V_per_m2": 3.93, "asymmetry": 0.11, "isotope": "2H", "quadrupole_coupling_size_MHz": 0.271, "highest_NQR_line_MHz": 0.211}, "H9": {"Vzz_1e21_V_per_m2": 2.9, "asymmetry": 0.2, "isotope": "2H", "quadrupole_coupling_size_MHz": 0.2, "highest_NQR_line_MHz": 0.16}, "H10": {"Vzz_1e21_V_per_m2": 3.39, "asymmetry": 0.19, "isotope": "2H", "quadrupole_coupling_size_MHz": 0.234, "highest_NQR_line_MHz": 0.187}, "O": {"Vzz_1e21_V_per_m2": -14.6, "asymmetry": 0.8, "isotope": "17O", "quadrupole_coupling_size_MHz": 9.02, "highest_NQR_line_MHz": 2.47}, "N1": {"Vzz_1e21_V_per_m2": -8.21, "asymmetry": 0.31, "isotope": "14N", "quadrupole_coupling_size_MHz": 4.06, "highest_NQR_line_MHz": 3.36}, "N2": {"Vzz_1e21_V_per_m2": -6.84, "asymmetry": 0.22, "isotope": "14N", "quadrupole_coupling_size_MHz": 3.38, "highest_NQR_line_MHz": 2.72}, "N3": {"Vzz_1e21_V_per_m2": -7.34, "asymmetry": 0.44, "isotope": "14N", "quadrupole_coupling_size_MHz": 3.63, "highest_NQR_line_MHz": 3.12}, "Br": {"Vzz_1e21_V_per_m2": 2.8, "asymmetry": 0.82, "Vzz_axis": "towards a neighbouring H", "isotope": "79Br", "quadrupole_coupling_size_MHz": 20.9, "highest_NQR_line_MHz": 11.6}}}, "structure": {"cell": {"a": 8.177, "b": 6.759, "c": 7.99, "alpha": 98.63, "beta": 109.53, "gamma": 104.78}, "sites": [["C", "2i", -0.0113, 0.2104, 0.308], ["C", "2i", -0.0179, 0.2698, 0.6589], ["C", "2i", 0.1819, 0.7917, 0.4948], ["C", "2i", 0.175, 0.8207, 0.6675], ["C", "2i", 0.152, 0.2747, 0.4631], ["H", "2i", 0.0067, 0.8182, 0.8269], ["H", "2i", 0.1221, 0.7054, 0.1452], ["H", "2i", 0.1161, 0.3642, 0.9385], ["H", "2i", 0.3098, 0.8171, 0.4758], ["H", "2i", 0.3021, 0.8706, 0.7876], ["H", "2i", 0.353, 1.0196, 0.1147], ["H", "2i", 0.2623, 0.3433, 0.7443], ["H", "2i", 0.414, 0.2308, 0.0658], ["H", "2i", 0.3286, 0.2721, 0.3345], ["H", "2i", 0.4277, 0.3348, 0.5745], ["O", "2i", 0.3333, 0.1561, 0.1183], ["N", "2i", -0.0073, 0.2941, 0.8321], ["N", "2i", 0.1422, 0.3018, 0.6323], ["N", "2i", 0.3187, 0.3166, 0.4581], ["Br", "2i", 0.4027, 0.6876, 0.1139]], "relaxed_in": "r²SCAN+rVV10", "starting_structure": "a measured one from the Crystallography Open Database"}, "ground_state": {"method": "r²SCAN+rVV10", "program": "dft", "energy_above_hull_meV_per_atom": 110, "magnetic_order": "none"}, "notes_on_the_results": {"notes": ["By Löwdin's projections, Br's p orbital along the axis of Vzz holds 1.86 electrons, and the two across it 1.90 each on average. These counts move charge from anions to cations, so they compare only between sites with like neighbours, and to about 0.03 electron. In our tests an imbalance of under 0.2 electron followed the gradient poorly.", "Where the asymmetry is near 1, Vzz's sign and axis say little.", "The remaining notes are on the crystal's structure and ground state.", "The crystal's relaxation moved far from the starting structure.", "Its cell's a ends 15% longer than in the measured structure from which it began, which is beyond the usual error."]}, "run_times": {"this_property": ["r²SCAN+rVV10 single point with electric field gradients (40 atoms, 112 k-points): 17 s on 16 vCPUs (AMD EPYC).", "r²SCAN+rVV10 single point (40 atoms, 112 k-points): 28 s on 16 vCPUs (AMD EPYC).", "Together these used 12 vCPU-minutes."]}}